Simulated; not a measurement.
{"material": "amorphous P₂Si₂O₉ on Ge", "family": "amorphous insulators on silicon, germanium and other cubic channels", "design": {"channel": "Ge", "host": "Si", "guest": "P", "share": 0.5, "nitrogen": 0}, "what": "one periodic stack of amorphous P₂Si₂O₉ and Ge(001), with two interfaces", "formula": "Ge88O115P22Si22", "method": "A stack is periodic, with two abrupt interfaces on Ge(001), and has no native oxide, interlayer, hydrogen or fixed charge. The insulator has just enough extra anions to take the electrons of the faces' cut bonds. The insulator was melted and quenched between the faces by the learned potential PET-MAD, with every mass set to 25 u, under restraints that keep the channel whole, its back bonds free of anions, the anions apart and the film unpolarised. Then r²SCAN relaxed it for up to about eight steps at one k-point, with the channel's inner planes held, and lined up the two sides by the potentials at their atoms. The insulator's edges are medians over 6 cells of the glass alone, which PET-MAD quenched and r²SCAN relaxed. They are from PBE0 with 1/ε∞ of exact exchange, in one snapshot of PET-MAD's zero-point and 300 K vibrations. The channel's edges are HSE06's at r²SCAN's lattice, with the valence edge raised as spin–orbit coupling raises r²SCAN's. The code is our DFT code, but for the channel's lattice and spin–orbit shift and the glass's ε∞, which are VASP's.", "check_against_measurements": {"summary": "This method failed its check, against internal photoemission from one group on 12 channels and photoemission from seven groups on silicon. Between channels, a change in the insulator's conduction edge over the channel's valence edge was 0.68 eV off (root mean square), where 0.5 was allowed and predicting no change gives 0.70. A change of insulator was 0.69 eV off for electrons, against 0.64, and 0.87 for holes, against 0.92. Without silica, both were about twice as far off as predicting no change. Against internal photoemission, the conduction edges of insulators other than silica lay 0.5 eV too low on silicon, on average, and 0.5 eV too high on germanium. Barriers for holes were 0.7 eV too high on average, and Al₂O₃'s and HfO₂'s on silicon 0.9 to 2.3 eV too high. Nine of the alloy channels weren't compared, SiGe among them. The channel's gap, which the barrier for electrons subtracts, is unchecked, as are the density, the permittivity and the bonds.", "properties": {}}, "caveats": ["The potential feels no long-range field, and it sets where the ions near the interface end up, and so the interface's dipole. Melting eight pairs again in r²SCAN moved their mean barriers by up to 0.7 eV, and the standard errors leave that out.", "A stack has a gap if r²SCAN gives it over 0.3 eV at its one k-point. The others are averaged in, and the mean is unsound if they are the majority.", "By our own rule, a cell is partly crystallised if its cations' strongest Bragg peak is over half a perfect crystal's. Glassy ones have 0.15 to 0.4 of it, and some lie between.", "The hybrid's gaps of these glasses can miss those of real films by about 2 eV either way. Silica's is 9.9 eV against a measured 8.9 (Afanas'ev and Stesmans, 2000)."], "this_stack": {"electron_barrier_ev": 2.669, "hole_barrier_ev": 5.915, "r2scan_gap_at_one_k_point_ev": 0.808}, "mean_of_all_stacks": {"electron_barrier_ev": 4.149, "hole_barrier_ev": 4.437, "percent_with_a_gap": 70.0}, "partly_crystallised": false, "strongest_bragg_peak_of_the_cations": 0.241, "mean_atom_of_the_channel_faces": {"bonds_to_insulator_anions": 2.125, "bonds_to_insulator_cations": 0.0, "bonds_along_the_face": 0.0, "share_with_under_four_bonds": 0.0}, "largest_force_left_ev_angstrom": 0.08, "quench_ps": 13.8, "structure_from_learned_potential": {"lattice_angstrom": [[11.361, 0.0, 0.0], [0.0, 11.361, 0.0], [0.0, 0.0, 34.47]], "sites_fractional": [["Ge", 0.9871, 0.9824, 0.4092], ["Ge", 0.3007, 0.2325, 0.4215], ["Ge", 0.0192, 0.4632, 0.4114], ["Ge", 0.26, 0.73, 0.4016], ["Ge", 0.5287, 0.0057, 0.4064], ["Ge", 0.733, 0.2137, 0.4114], ["Ge", 0.4742, 0.4767, 0.4075], ["Ge", 0.7817, 0.7653, 0.4097], ["Ge", 0.1491, 0.3459, 0.3703], ["Ge", 0.3832, 0.1155, 0.3688], ["Ge", 0.1301, 0.8723, 0.3709], ["Ge", 0.3851, 0.6129, 0.3619], ["Ge", 0.6299, 0.3678, 0.3736], ["Ge", 0.8809, 0.1243, 0.369], ["Ge", 0.6346, 0.8616, 0.3685], ["Ge", 0.8946, 0.6143, 0.3745], ["Ge", 0.0014, 0.2532, 0.3292], ["Ge", 0.2487, 0.9993, 0.3297], ["Ge", 0.0015, 0.7487, 0.3302], ["Ge", 0.2437, 0.4925, 0.328], ["Ge", 0.502, 0.2521, 0.3299], ["Ge", 0.7517, 0.9992, 0.3293], ["Ge", 0.5037, 0.7504, 0.3274], ["Ge", 0.7532, 0.5008, 0.3329], ["Ge", 0.125, 0.125, 0.2884], ["Ge", 0.375, 0.375, 0.2884], ["Ge", 0.125, 0.625, 0.2884], ["Ge", 0.375, 0.875, 0.2884], ["Ge", 0.625, 0.125, 0.2884], ["Ge", 0.875, 0.375, 0.2884], ["Ge", 0.625, 0.625, 0.2884], ["Ge", 0.875, 0.875, 0.2884], ["Ge", 0.0, 0.0, 0.2472], ["Ge", 0.25, 0.25, 0.2472], ["Ge", 0.0, 0.5, 0.2472], ["Ge", 0.25, 0.75, 0.2472], ["Ge", 0.5, 0.0, 0.2472], ["Ge", 0.75, 0.25, 0.2472], ["Ge", 0.5, 0.5, 0.2472], ["Ge", 0.75, 0.75, 0.2472], ["Ge", 0.125, 0.375, 0.206], ["Ge", 0.375, 0.125, 0.206], ["Ge", 0.125, 0.875, 0.206], ["Ge", 0.375, 0.625, 0.206], ["Ge", 0.625, 0.375, 0.206], ["Ge", 0.875, 0.125, 0.206], ["Ge", 0.625, 0.875, 0.206], ["Ge", 0.875, 0.625, 0.206], ["Ge", 0.0, 0.25, 0.1648], ["Ge", 0.25, 0.0, 0.1648], ["Ge", 0.0, 0.75, 0.1648], ["Ge", 0.25, 0.5, 0.1648], ["Ge", 0.5, 0.25, 0.1648], ["Ge", 0.75, 0.0, 0.1648], ["Ge", 0.5, 0.75, 0.1648], ["Ge", 0.75, 0.5, 0.1648], ["Ge", 0.125, 0.125, 0.1236], ["Ge", 0.375, 0.375, 0.1236], ["Ge", 0.125, 0.625, 0.1236], ["Ge", 0.375, 0.875, 0.1236], ["Ge", 0.625, 0.125, 0.1236], ["Ge", 0.875, 0.375, 0.1236], ["Ge", 0.625, 0.625, 0.1236], ["Ge", 0.875, 0.875, 0.1236], ["Ge", 0.0022, 0.0027, 0.0853], ["Ge", 0.2515, 0.2485, 0.0824], ["Ge", 0.9966, 0.5018, 0.0813], ["Ge", 0.2405, 0.7566, 0.0783], ["Ge", 0.5039, 0.9991, 0.0779], ["Ge", 0.7415, 0.2583, 0.0813], ["Ge", 0.4964, 0.5074, 0.0808], ["Ge", 0.7553, 0.7454, 0.0803], ["Ge", 0.1271, 0.3765, 0.0434], ["Ge", 0.3727, 0.1304, 0.037], ["Ge", 0.0884, 0.8761, 0.034], ["Ge", 0.3726, 0.6319, 0.0368], ["Ge", 0.6205, 0.3874, 0.0369], ["Ge", 0.8792, 0.1319, 0.0474], ["Ge", 0.6389, 0.8728, 0.0362], ["Ge", 0.8935, 0.6355, 0.0351], ["Ge", 0.0144, 0.2362, 0.0046], ["Ge", 0.211, 0.0316, 0.9996], ["Ge", 0.0824, 0.687, 0.9776], ["Ge", 0.252, 0.4879, 0.9997], ["Ge", 0.4592, 0.2957, 0.9959], ["Ge", 0.819, 0.9697, 0.0079], ["Ge", 0.5308, 0.727, 0.9943], ["Ge", 0.7428, 0.529, 0.9953], ["P", 0.6144, 0.171, 0.5484], ["O", 0.1072, 0.0204, 0.774], ["Si", 0.7251, 0.7645, 0.5792], ["O", 0.4894, 0.7947, 0.9478], ["O", 0.7325, 0.2772, 0.9252], ["P", 0.0382, 0.332, 0.8733], ["O", 0.4737, 0.9497, 0.4527], ["O", 0.4484, 0.0464, 0.695], ["O", 0.9527, 0.2833, 0.644], ["P", 0.0532, 0.6316, 0.6789], ["O", 0.6345, 0.6251, 0.975], ["P", 0.4436, 0.7567, 0.9071], ["Si", 0.6713, 0.8058, 0.8763], ["O", 0.9389, 0.2895, 0.9637], ["P", 0.7338, 0.5962, 0.7578], ["O", 0.9303, 0.0037, 0.8155], ["O", 0.731, 0.0856, 0.6383], ["O", 0.5821, 0.2457, 0.6608], ["O", 0.5186, 0.5043, 0.6037], ["O", 0.3823, 0.6851, 0.5891], ["Si", 0.2885, 0.9535, 0.6165], ["O", 0.0636, 0.5893, 0.7953], ["O", 0.0739, 0.4675, 0.4606], ["O", 0.0632, 0.8116, 0.4518], ["O", 0.2934, 0.2748, 0.529], ["O", 0.9134, 0.2978, 0.5709], ["P", 0.4689, 0.3102, 0.6727], ["O", 0.4919, 0.1575, 0.5288], ["O", 0.1889, 0.221, 0.6714], ["P", 0.8819, 0.3338, 0.6135], ["Si", 0.4381, 0.5052, 0.491], ["O", 0.7212, 0.7107, 0.5353], ["O", 0.3401, 0.781, 0.4436], ["O", 0.9802, 0.9264, 0.6491], ["O", 0.1326, 0.6601, 0.4998], ["O", 0.8086, 0.3231, 0.7984], ["Si", 0.4104, 0.2491, 0.5035], ["O", 0.4162, 0.2629, 0.7106], ["O", 0.6862, 0.1837, 0.9911], ["O", 0.7053, 0.6671, 0.8751], ["P", 0.2557, 0.2176, 0.6359], ["O", 0.1989, 0.8846, 0.6449], ["P", 0.2017, 0.9848, 0.7425], ["O", 0.1885, 0.6113, 0.4248], ["O", 0.6404, 0.0828, 0.9266], ["O", 0.1003, 0.3947, 0.5422], ["O", 0.8434, 0.0098, 0.9582], ["O", 0.0887, 0.4532, 0.8579], ["Si", 0.0036, 0.5276, 0.7583], ["O", 0.9001, 0.3697, 0.4278], ["P", 0.6465, 0.2006, 0.9505], ["Si", 0.0352, 0.7802, 0.8946], ["Si", 0.9778, 0.33, 0.5306], ["O", 0.7306, 0.4825, 0.4582], ["P", 0.0837, 0.892, 0.6706], ["O", 0.6743, 0.6543, 0.7262], ["O", 0.6965, 0.5385, 0.6533], ["O", 0.4954, 0.4419, 0.6766], ["O", 0.1189, 0.2616, 0.8958], ["O", 0.5291, 0.8118, 0.8757], ["O", 0.7421, 0.3043, 0.6163], ["O", 0.5774, 0.1805, 0.5934], ["O", 0.6873, 0.4603, 0.8374], ["O", 0.3181, 0.9046, 0.5018], ["O", 0.6631, 0.0412, 0.5443], ["O", 0.6752, 0.4655, 0.7647], ["Si", 0.2272, 0.3572, 0.5603], ["P", 0.964, 0.0267, 0.7725], ["P", 0.2396, 0.8744, 0.93], ["O", 0.6587, 0.2177, 0.7345], ["Si", 0.9459, 0.285, 0.7909], ["O", 0.004, 0.3864, 0.7644], ["O", 0.9376, 0.8639, 0.0115], ["O", 0.0764, 0.7662, 0.6914], ["O", 0.4125, 0.8883, 0.6222], ["O", 0.8596, 0.8987, 0.4182], ["O", 0.6898, 0.2656, 0.5353], ["P", 0.4088, 0.1222, 0.7263], ["O", 0.1136, 0.1386, 0.9812], ["O", 0.6744, 0.0813, 0.7961], ["O", 0.2687, 0.9887, 0.9508], ["O", 0.3389, 0.8508, 0.8996], ["Si", 0.7867, 0.7683, 0.4986], ["O", 0.8947, 0.5683, 0.8444], ["O", 0.8053, 0.6864, 0.6071], ["P", 0.669, 0.1919, 0.6285], ["O", 0.3502, 0.3898, 0.9754], ["O", 0.4727, 0.5727, 0.5306], ["O", 0.0927, 0.6846, 0.8649], ["O", 0.1294, 0.8881, 0.9037], ["O", 0.4119, 0.6348, 0.9001], ["O", 0.0919, 0.8588, 0.5234], ["Si", 0.8523, 0.3547, 0.9352], ["Si", 0.4185, 0.5556, 0.5737], ["O", 0.2592, 0.9855, 0.4345], ["O", 0.2752, 0.108, 0.7387], ["O", 0.8903, 0.0675, 0.5434], ["O", 0.1261, 0.9809, 0.7036], ["O", 0.6307, 0.1051, 0.4253], ["O", 0.4912, 0.5583, 0.4513], ["Si", 0.0374, 0.5767, 0.8416], ["Si", 0.8236, 0.5804, 0.637], ["O", 0.2269, 0.7698, 0.9566], ["P", 0.3433, 0.912, 0.457], ["P", 0.6887, 0.3821, 0.8008], ["O", 0.9122, 0.9515, 0.7432], ["O", 0.4795, 0.3698, 0.496], ["O", 0.7165, 0.8662, 0.9158], ["Si", 0.757, 0.5894, 0.8413], ["O", 0.7605, 0.2574, 0.4612], ["P", 0.793, 0.9855, 0.5426], ["O", 0.3045, 0.0951, 0.6232], ["O", 0.5221, 0.2553, 0.9481], ["O", 0.1591, 0.2151, 0.45], ["Si", 0.4708, 0.7607, 0.6167], ["Si", 0.5562, 0.5451, 0.6476], ["O", 0.2027, 0.2741, 0.5987], ["P", 0.0521, 0.768, 0.492], ["O", 0.8268, 0.0438, 0.8824], ["O", 0.3062, 0.4683, 0.5721], ["O", 0.726, 0.6517, 0.7992], ["O", 0.5012, 0.6752, 0.6539], ["O", 0.0126, 0.2194, 0.5026], ["O", 0.9155, 0.3654, 0.892], ["O", 0.2432, 0.9493, 0.5718], ["O", 0.8848, 0.3997, 0.503], ["O", 0.2944, 0.5072, 0.4879], ["O", 0.8666, 0.5681, 0.7519], ["Si", 0.8547, 0.9442, 0.8503], ["O", 0.5909, 0.2919, 0.8005], ["O", 0.4747, 0.1325, 0.7657], ["Si", 0.7594, 0.0012, 0.9218], ["O", 0.5936, 0.7809, 0.5942], ["O", 0.1523, 0.5496, 0.9652], ["O", 0.8082, 0.4809, 0.9502], ["O", 0.8762, 0.4718, 0.611], ["O", 0.003, 0.2697, 0.8332], ["O", 0.168, 0.0725, 0.5087], ["O", 0.7903, 0.8923, 0.5756], ["O", 0.7832, 0.9121, 0.5038], ["O", 0.3505, 0.3823, 0.4178], ["O", 0.1274, 0.5912, 0.6472], ["P", 0.6167, 0.166, 0.771], ["P", 0.8133, 0.3851, 0.464], ["Si", 0.2049, 0.9462, 0.5278], ["O", 0.9159, 0.6207, 0.6706], ["O", 0.7325, 0.8747, 0.8401], ["O", 0.2758, 0.884, 0.7498], ["O", 0.3791, 0.2946, 0.639], ["O", 0.9263, 0.7285, 0.5032], ["O", 0.9965, 0.7191, 0.9343], ["O", 0.0113, 0.0515, 0.4571], ["P", 0.0906, 0.1382, 0.4784], ["O", 0.3826, 0.1854, 0.4633], ["Si", 0.178, 0.5596, 0.4687], ["O", 0.9342, 0.8416, 0.8694], ["O", 0.9464, 0.1633, 0.767], ["O", 0.7319, 0.7348, 0.4575], ["O", 0.0702, 0.566, 0.7186]]}, "structure_after_r2scan": {"lattice_angstrom": [[11.361, 0.0, 0.0], [0.0, 11.361, 0.0], [0.0, 0.0, 34.47]], "sites_fractional": [["Ge", 0.9753, 0.9814, 0.4103], ["Ge", 0.2833, 0.2463, 0.4188], ["Ge", 0.0107, 0.4679, 0.4114], ["Ge", 0.2524, 0.7359, 0.4026], ["Ge", 0.5217, 0.0082, 0.4084], ["Ge", 0.717, 0.2169, 0.4111], ["Ge", 0.4707, 0.4824, 0.4086], ["Ge", 0.7726, 0.7682, 0.4122], ["Ge", 0.1414, 0.353, 0.3714], ["Ge", 0.3777, 0.1186, 0.371], ["Ge", 0.1223, 0.8754, 0.3714], ["Ge", 0.3813, 0.6199, 0.3638], ["Ge", 0.6211, 0.3711, 0.373], ["Ge", 0.8732, 0.1273, 0.3711], ["Ge", 0.6285, 0.8638, 0.3703], ["Ge", 0.8858, 0.6176, 0.3767], ["Ge", 0.9995, 0.2504, 0.3296], ["Ge", 0.2479, 0.9993, 0.33], ["Ge", 0.998, 0.7462, 0.3306], ["Ge", 0.245, 0.4936, 0.3284], ["Ge", 0.4981, 0.2498, 0.3295], ["Ge", 0.7497, 0.9989, 0.3298], ["Ge", 0.503, 0.7511, 0.3272], ["Ge", 0.7511, 0.5003, 0.3327], ["Ge", 0.125, 0.125, 0.2884], ["Ge", 0.375, 0.375, 0.2884], ["Ge", 0.125, 0.625, 0.2884], ["Ge", 0.375, 0.875, 0.2884], ["Ge", 0.625, 0.125, 0.2884], ["Ge", 0.875, 0.375, 0.2884], ["Ge", 0.625, 0.625, 0.2884], ["Ge", 0.875, 0.875, 0.2884], ["Ge", 0.0, 0.0, 0.2472], ["Ge", 0.25, 0.25, 0.2472], ["Ge", 0.0, 0.5, 0.2472], ["Ge", 0.25, 0.75, 0.2472], ["Ge", 0.5, 0.0, 0.2472], ["Ge", 0.75, 0.25, 0.2472], ["Ge", 0.5, 0.5, 0.2472], ["Ge", 0.75, 0.75, 0.2472], ["Ge", 0.125, 0.375, 0.206], ["Ge", 0.375, 0.125, 0.206], ["Ge", 0.125, 0.875, 0.206], ["Ge", 0.375, 0.625, 0.206], ["Ge", 0.625, 0.375, 0.206], ["Ge", 0.875, 0.125, 0.206], ["Ge", 0.625, 0.875, 0.206], ["Ge", 0.875, 0.625, 0.206], ["Ge", 0.0, 0.25, 0.1648], ["Ge", 0.25, 0.0, 0.1648], ["Ge", 0.0, 0.75, 0.1648], ["Ge", 0.25, 0.5, 0.1648], ["Ge", 0.5, 0.25, 0.1648], ["Ge", 0.75, 0.0, 0.1648], ["Ge", 0.5, 0.75, 0.1648], ["Ge", 0.75, 0.5, 0.1648], ["Ge", 0.125, 0.125, 0.1236], ["Ge", 0.375, 0.375, 0.1236], ["Ge", 0.125, 0.625, 0.1236], ["Ge", 0.375, 0.875, 0.1236], ["Ge", 0.625, 0.125, 0.1236], ["Ge", 0.875, 0.375, 0.1236], ["Ge", 0.625, 0.625, 0.1236], ["Ge", 0.875, 0.875, 0.1236], ["Ge", 0.0021, 0.0019, 0.0852], ["Ge", 0.2522, 0.2459, 0.0837], ["Ge", 0.9942, 0.5026, 0.0827], ["Ge", 0.2378, 0.7617, 0.0798], ["Ge", 0.5014, 0.0003, 0.0793], ["Ge", 0.7381, 0.2603, 0.0825], ["Ge", 0.495, 0.5078, 0.082], ["Ge", 0.7565, 0.7447, 0.0803], ["Ge", 0.125, 0.3752, 0.0469], ["Ge", 0.3678, 0.1254, 0.0377], ["Ge", 0.0839, 0.8713, 0.0337], ["Ge", 0.3693, 0.6346, 0.0401], ["Ge", 0.6129, 0.3838, 0.0386], ["Ge", 0.875, 0.1348, 0.0493], ["Ge", 0.6349, 0.8756, 0.0384], ["Ge", 0.8898, 0.6281, 0.0348], ["Ge", 0.0112, 0.2388, 0.0082], ["Ge", 0.203, 0.0284, 0.0017], ["Ge", 0.0654, 0.6925, 0.9843], ["Ge", 0.2481, 0.4916, 0.0052], ["Ge", 0.4504, 0.294, 0.9999], ["Ge", 0.8118, 0.973, 0.0113], ["Ge", 0.5262, 0.7289, 0.9995], ["Ge", 0.732, 0.5248, 0.9995], ["P", 0.5929, 0.1736, 0.5484], ["O", 0.0799, 0.027, 0.7727], ["Si", 0.692, 0.7735, 0.5816], ["O", 0.4823, 0.7987, 0.9531], ["O", 0.7277, 0.2626, 0.9316], ["P", 0.0122, 0.322, 0.8726], ["O", 0.4611, 0.9558, 0.4551], ["O", 0.4256, 0.0456, 0.696], ["O", 0.9306, 0.2906, 0.6428], ["P", 0.0163, 0.6338, 0.6795], ["O", 0.627, 0.6258, 0.9802], ["P", 0.4357, 0.7548, 0.9132], ["Si", 0.6613, 0.7994, 0.8801], ["O", 0.9367, 0.2967, 0.9673], ["P", 0.7066, 0.5989, 0.76], ["O", 0.9122, 0.9982, 0.8171], ["O", 0.7031, 0.091, 0.6434], ["O", 0.5591, 0.2567, 0.661], ["O", 0.4898, 0.5077, 0.605], ["O", 0.3508, 0.686, 0.5905], ["Si", 0.2506, 0.9544, 0.6175], ["O", 0.0383, 0.5833, 0.7955], ["O", 0.0607, 0.4748, 0.4616], ["O", 0.042, 0.8069, 0.4531], ["O", 0.2758, 0.2752, 0.5308], ["O", 0.888, 0.314, 0.5701], ["P", 0.4405, 0.3115, 0.6716], ["O", 0.4711, 0.1596, 0.5292], ["O", 0.1613, 0.2497, 0.6729], ["P", 0.8573, 0.3409, 0.6128], ["Si", 0.4238, 0.5075, 0.4919], ["O", 0.7008, 0.7231, 0.5379], ["O", 0.3289, 0.7849, 0.4463], ["O", 0.9345, 0.9282, 0.6535], ["O", 0.1198, 0.6624, 0.5021], ["O", 0.7751, 0.3243, 0.7951], ["Si", 0.3898, 0.2526, 0.5031], ["O", 0.3893, 0.2632, 0.7101], ["O", 0.6696, 0.1667, 0.996], ["O", 0.6936, 0.6599, 0.8784], ["P", 0.2219, 0.224, 0.6371], ["O", 0.1513, 0.8821, 0.6418], ["P", 0.1724, 0.9871, 0.7411], ["O", 0.1801, 0.6174, 0.4262], ["O", 0.6288, 0.0731, 0.9304], ["O", 0.0789, 0.3956, 0.542], ["O", 0.8351, 0.0081, 0.9609], ["O", 0.0666, 0.4407, 0.8566], ["Si", 0.9752, 0.5233, 0.7586], ["O", 0.9016, 0.3614, 0.4283], ["P", 0.6353, 0.1892, 0.9552], ["Si", 0.0239, 0.7705, 0.8973], ["Si", 0.9555, 0.3344, 0.529], ["O", 0.7436, 0.504, 0.4505], ["P", 0.0445, 0.8919, 0.6705], ["O", 0.651, 0.6655, 0.7295], ["O", 0.6621, 0.5375, 0.657], ["O", 0.4575, 0.4445, 0.6771], ["O", 0.0941, 0.2444, 0.8919], ["O", 0.52, 0.8053, 0.8806], ["O", 0.7194, 0.3054, 0.6168], ["O", 0.5559, 0.179, 0.5943], ["O", 0.6623, 0.4569, 0.8384], ["O", 0.3043, 0.9115, 0.5036], ["O", 0.6436, 0.0448, 0.5443], ["O", 0.6395, 0.4722, 0.7662], ["Si", 0.2045, 0.3578, 0.5599], ["P", 0.937, 0.0231, 0.7735], ["P", 0.2285, 0.8706, 0.9325], ["O", 0.6281, 0.2132, 0.7365], ["Si", 0.9119, 0.2821, 0.7903], ["O", 0.9765, 0.3815, 0.7646], ["O", 0.9264, 0.8669, 0.0153], ["O", 0.0415, 0.7676, 0.6926], ["O", 0.3723, 0.8877, 0.6267], ["O", 0.8463, 0.9032, 0.4214], ["O", 0.6693, 0.2702, 0.5379], ["P", 0.3813, 0.1244, 0.7256], ["O", 0.109, 0.1408, 0.9851], ["O", 0.6339, 0.0818, 0.7999], ["O", 0.2507, 0.99, 0.9511], ["O", 0.3323, 0.8475, 0.9036], ["Si", 0.7753, 0.7765, 0.5018], ["O", 0.8732, 0.5559, 0.845], ["O", 0.7636, 0.6925, 0.6114], ["P", 0.6455, 0.1949, 0.6292], ["O", 0.3431, 0.3906, 0.9803], ["O", 0.4518, 0.577, 0.5324], ["O", 0.0719, 0.67, 0.8671], ["O", 0.1215, 0.876, 0.9042], ["O", 0.4054, 0.6313, 0.9089], ["O", 0.0768, 0.8621, 0.524], ["Si", 0.8409, 0.3505, 0.9394], ["Si", 0.3911, 0.5584, 0.574], ["O", 0.244, 0.9886, 0.4368], ["O", 0.2461, 0.109, 0.7366], ["O", 0.8667, 0.078, 0.5558], ["O", 0.0976, 0.9808, 0.7024], ["O", 0.621, 0.1081, 0.4293], ["O", 0.4879, 0.5587, 0.4543], ["Si", 0.0159, 0.5666, 0.842], ["Si", 0.7863, 0.5836, 0.6393], ["O", 0.2175, 0.7711, 0.9606], ["P", 0.3313, 0.9167, 0.4582], ["P", 0.6564, 0.3839, 0.8006], ["O", 0.8863, 0.9427, 0.7457], ["O", 0.4626, 0.3729, 0.5004], ["O", 0.7107, 0.8588, 0.9192], ["Si", 0.7365, 0.5833, 0.8431], ["O", 0.7377, 0.2772, 0.4602], ["P", 0.775, 0.9925, 0.5485], ["O", 0.2548, 0.0922, 0.6308], ["O", 0.5142, 0.2499, 0.9522], ["O", 0.1367, 0.2207, 0.4519], ["Si", 0.4368, 0.7641, 0.618], ["Si", 0.5227, 0.548, 0.6488], ["O", 0.1764, 0.2733, 0.5983], ["P", 0.0362, 0.7675, 0.4936], ["O", 0.8159, 0.0371, 0.8851], ["O", 0.2804, 0.4691, 0.574], ["O", 0.7049, 0.6503, 0.802], ["O", 0.4693, 0.6786, 0.6553], ["O", 0.9859, 0.2162, 0.5047], ["O", 0.8987, 0.3619, 0.8951], ["O", 0.2213, 0.9589, 0.5721], ["O", 0.8666, 0.4074, 0.5016], ["O", 0.2803, 0.5112, 0.4893], ["O", 0.837, 0.5606, 0.754], ["Si", 0.8431, 0.9369, 0.8532], ["O", 0.5576, 0.2951, 0.8014], ["O", 0.4398, 0.1354, 0.7664], ["Si", 0.7502, 0.9951, 0.9249], ["O", 0.5582, 0.7894, 0.5953], ["O", 0.1385, 0.5547, 0.9744], ["O", 0.789, 0.4744, 0.9532], ["O", 0.8436, 0.4787, 0.6135], ["O", 0.9611, 0.2657, 0.8334], ["O", 0.1477, 0.0794, 0.5104], ["O", 0.7576, 0.9008, 0.5817], ["O", 0.7846, 0.9198, 0.5102], ["O", 0.3496, 0.3905, 0.4217], ["O", 0.0887, 0.595, 0.6473], ["P", 0.5817, 0.1651, 0.7729], ["P", 0.8073, 0.3952, 0.46], ["Si", 0.1875, 0.9526, 0.5272], ["O", 0.8788, 0.6237, 0.6734], ["O", 0.7205, 0.8679, 0.8435], ["O", 0.2435, 0.8854, 0.7504], ["O", 0.3555, 0.2853, 0.6377], ["O", 0.912, 0.7287, 0.5078], ["O", 0.9868, 0.7157, 0.938], ["O", 0.9945, 0.0488, 0.4593], ["P", 0.0698, 0.1419, 0.4789], ["O", 0.3592, 0.1933, 0.463], ["Si", 0.1658, 0.5653, 0.4693], ["O", 0.9246, 0.8355, 0.8716], ["O", 0.9099, 0.1577, 0.768], ["O", 0.7194, 0.7484, 0.461], ["O", 0.0379, 0.5672, 0.719]]}, "definitions": "The barrier for holes is the channel's valence edge less the insulator's, and that for electrons is the insulator's conduction edge less the channel's. By our own rule, the glass's valence edge passes over one filled level for every 20 anions, which in oxides usually puts it 0.2 to 0.7 eV under the highest, and with nitrogen can put it further. Its conduction edge passes over up to as many empty levels that are spread over fewer than ten atoms.", "run_times": ["r²SCAN and HSE06 on the channel's crystal in our DFT code (8 atoms): 44 s on 16 vCPUs (Intel Xeon).", "melt, quench and vibrations of the glass with PET-MAD, 6 runs (117 atoms): 1,514 to 3,008 s each on 4 vCPUs (AMD EPYC, Intel Xeon).", "r²SCAN relaxation of the glass in our DFT code, 6 runs (117 atoms): 183 to 1,057 s each on 16 vCPUs (AMD EPYC).", "levels of the glass in our DFT code, once with HSE06 and twice with dielectric-dependent PBE0, 6 runs (117 atoms): 254 to 480 s each on 16 vCPUs (AMD EPYC).", "melt and quench of the insulator on the channel with PET-MAD, 10 runs (247 atoms): 1,294 to 3,708 s each on 16 vCPUs (AMD EPYC).", "r²SCAN relaxation of the stack in our DFT code, 10 runs (247 atoms): 324 to 929 s each on 16 vCPUs (AMD EPYC, Intel Xeon)."]}